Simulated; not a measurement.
{"formula": "Ca2ThSi8O20", "space_group": "I422", "property": "point defect", "of": {"defect": "Ca on Th's site"}, "method": {"name": "r²SCAN supercell at one k-point, searched from several starting structures in PBEsol, corrected for its size, and set against HSE06's band edges", "program": "VASP 6.6.1, with our DFT code for the band edges and the permittivity, and pydefect 0.10.1 for the correction"}, "notes": ["Charges from +2 to −2 were calculated, in a supercell of 124 atoms whose images lie 10.6 Å apart. There, at one mean-value k-point, away from Γ, VASP relaxed 17 defect structures with PBEsol, and then, with r²SCAN, the best at each charge that the defect held. A relaxation stops, often at its first step in the second functional, once it is predicted to gain under 4 meV more in the first or 8 meV in the second, and that gain is counted. One that runs out of steps may have up to 50 meV left. The size correction (after Kumagai and Oba) uses a static permittivity of 6.1 to 7.1 by axis.", "Each charge's spin was chosen at a k-point that splits degenerate levels, and in PBEsol unless another came close there, so a higher one may be the true one. Only the nearest neighbours are listed, so longer bonds may be left out.", "The remaining notes are on the crystal's structure and ground state.", "The gap in r²SCAN is typically 20 to 30% too narrow, by our tests."], "caution": "Some of these results are doubtful; see the notes after them.", "values": {"stable_charges": null, "transition_levels": null, "formation_energy_with_fermi_level_at_valence_band_top_eV": null, "formation_energy_with_fermi_level_in_mid_gap_eV": null}, "structure": {"cell": {"a": 7.478, "c": 15.041}, "sites": [["Ca", "4c", 0, 0.5, 0], ["Th", "2a", 0, 0, 0], ["Si", "16k", 0.1674, 0.2479, 0.6474], ["O", "8j", 0.2037, 0.7037, 0.25], ["O", "16k", 0.0485, 0.2463, 0.3733], ["O", "16k", 0.106, 0.2569, 0.9193]], "relaxed_in": "r²SCAN", "starting_structure": "a measured one from the Crystallography Open Database"}, "ground_state": {"method": "r²SCAN", "program": "our DFT code", "energy_above_hull_meV_per_atom": 0, "magnetic_order": "none"}, "notes_on_the_results": {"notes": ["The band edges are HSE06's, by our DFT code, 6.8 eV apart. Aligned by the mean electrostatic potential, HSE06's valence-band top lies 0.83 eV below r²SCAN's, and its conduction-band bottom 0.35 eV above r²SCAN's, whose gap is 5.60 eV with the supercell's settings. These values leave out spin–orbit coupling, which hardly changes the ground state's gap. Unless it is said below, a deep level stays put while those edges move, so its depth changes by that edge's shift.", "The defect's levels aren't settled, since at a charge of +2 a run didn't finish or didn't settle.", "The study goes on without counting those runs of the defect, so none of the numbers below is settled. As the Fermi level rises through the gap, the defect's charge goes from +1 to −1, then −2. (+1/−1) isn't settled: it comes out 0.98 eV above the valence-band top and 5.81 eV below the conduction-band bottom, but would move towards the trapped hole's level by as much as that one is too deep, divided by its change of charge. The crossing (+1/−2) doesn't depend on that, and lies 1.62 eV above the valence-band top. (−1/−2) lies 2.90 eV above the valence-band top and 3.89 eV below the conduction-band bottom: its hole traps itself on a single O (one with 2 Ca and 1 Si neighbours). That comes from the closed shell's own orbital, counted from the band edge, which avoids the self-interaction that spreads such a carrier. This level moves with that edge, so HSE06's shift is no part of its depth.", "At a charge of −2, it has 8 O at 2.44 Å, where Th had 8 O at 2.41 Å. At a charge of +1, with three unpaired electrons and 83% of the atoms' spin on eight O, it has 8 O at 2.37 to 2.40 Å, where Th had 8 O at 2.41 Å. At a charge of −1 the defect has the trapped hole. 73% of its orbital is on one O, with 16% on another O nearby. The first O's bond to Si, of 1.56 Å, lengthens by 0.09 Å, and its 2 bonds to Ca, of 2.24 to 2.43 Å, lengthen by between 0.07 and 0.18 Å. Farther out, one O at 2.96 Å moves most, by 0.35 Å inwards.", "Formation energy, not settled: 2.21 eV with the Fermi level in mid-gap (4.14 eV at the valence-band top and −4.58 eV at the conduction-band bottom), under the conditions of growth that favour the defect most, with chemical potentials, counted from the elements at 0 K, of −6.22 eV for Ca and −10.53 eV for Th, in equilibrium with O₂ gas at 1000 K and 1 bar, solid SiO₂ from the Materials Project and solid CaSiO₃ from the Materials Project. Under the conditions that favour it least, it costs 3.49 eV more. Where the energy is below zero, the defect would form until it had moved the Fermi level.", "At a charge of −1 the defect can capture an electron from the conduction-band bottom, which frees 3.89 eV. Its luminescence isn't settled, since its levels aren't, so these numbers are only for information. The atoms then move, by 3.2 amu^½ Å in mass-weighted distance, and give 1.37 eV to phonons, so the emission peaks at 2.52 eV. Of that relaxation, 0.32 eV is the correction for the cell's size, mostly for the ions' polarisation beyond it. The motion and its forces are only those within the cell. By the forces that set off that motion, the phonons' mean energy is 88 meV, and so the Huang–Rhys factor is 15. That makes the band 0.82 eV wide at half its height in the cold, and 0.85 eV at 300 K. The two states' parabolas cross 1.2 eV up, which is the classical barrier to capture without light. Any error in HSE06's gap passes into these energies.", "At a charge of +2 at least one starting structure didn't settle, or rearranged the whole cell, and is left out.", "These further numbers aren't settled. A state at a charge of +2 isn't counted, since this method can't put a further, loosely held hole on the same footing as the trapped first one. If it is counted, then by r²SCAN's own states, at +2, +1, 0, −1 and −2, without the trapped one, (+2/+1) lies 0.58 eV above the valence-band top."], "on_the_method": {"known_error": "This sort of defect wasn't checked systematically, but donors' levels deeper than 0.1 eV were 0.4 eV from measured ones on average, and anion vacancies' 0.6 eV; formation energies were 0.5 eV off for Schottky and Frenkel pairs, nearly all in halides, and a like calculation of neutral oxygen vacancies was 0.8 eV off."}}, "run_times": {"this_property": ["Our DFT code, r²SCAN single point (31 atoms, 3×3×3 k-mesh): 19 s on 4 vCPUs (AMD EPYC).", "Our DFT code, HSE06 single point (31 atoms, 16 k-points): 49 s on 16 vCPUs (AMD EPYC).", "Our DFT code, r²SCAN single point with band energies (31 atoms, 75 k-points, bands at 4 k-points): 32 s on 4 vCPUs (AMD EPYC).", "Our DFT code, r²SCAN DFPT Γ-point phonons, permittivity and Born charges with their ground state (31 atoms, 3×3×3 k-mesh, further k-points of its own for the field's response): 73 s on 16 vCPUs (AMD EPYC).", "pydefect, finite-size charge corrections, 23 runs: 2 to 10 s each on 4 vCPUs, summing to 76 s.", "Its runs, timed or not, include those on the perfect crystal, and any on an element, but not those behind its hull of competing phases."]}}